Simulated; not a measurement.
{"formula": "Cs4V2Se7", "space_group": "C2/m", "property": "effective masses", "method": {"name": "r²SCAN+rVV10 without spin–orbit coupling or phonons, as the bare bands' conductivity masses, averaged over each edge's carriers at 300 K", "program": "The DFT code and BoltzTraP2 26.3.1", "known_error": "In our tests against HSE06 with spin–orbit coupling, r²SCAN's mean masses were 8% off for the electrons of 12 semiconductors and 13% off for the holes of nine, which were mostly too light."}, "notes": ["A carrier's mass is the harmonic mean over directions.", "The distance to the next band is the least at one k-point, among the states within 0.1 eV of the edge."], "caution": "The crystal's structure or ground state is in some doubt; see the notes after the results.", "values": {"electron_mass_mₑ": 1.9, "electron_masses_by_direction_mₑ": {"at 23° from the normal to the ab plane": 0.98, "along b": 3.1, "at 6° from [10−1]": 4.4}, "electron_density_of_states_mass_mₑ": 2.2, "effective_density_of_conduction_states_at_300_K_per_cm3": 8.2e+19, "conduction_bottom_at": "Γ", "distance_to_the_next_conduction_band_eV": 0.01, "hole_mass_mₑ": 0.61, "hole_masses_by_direction_mₑ": {"at 20° from the normal to the ab plane": 0.29, "along b": 0.72, "at 20° from a": 11}, "hole_density_of_states_mass_mₑ": 1.1, "effective_density_of_valence_states_at_300_K_per_cm3": 2.9e+19, "valence_top_at": "Γ", "distance_to_the_next_valence_band_eV": 0.28}, "structure": {"cell": {"a": 13.431, "b": 7.641, "c": 9.774, "beta": 108.45}, "sites": [["Cs", "2a", 0, 0, 0], ["Cs", "2c", 0, 0, 0.5], ["Cs", "4i", 0.3446, 0, 0.2632], ["V", "4i", 0.3541, 0, 0.7924], ["Se", "2b", 0, 0.5, 0], ["Se", "4i", 0.2053, 0, 0.8523], ["Se", "8j", 0.1361, 0.2623, 0.3352]], "relaxed_in": "r²SCAN+rVV10", "starting_structure": "a calculated one, made by putting other elements into a structure from the Materials Project or the Crystallography Open Database and relaxing it with the learned potential PET-OMat"}, "ground_state": {"method": "r²SCAN+rVV10", "program": "dft", "energy_above_hull_meV_per_atom": 62, "magnetic_order": "none"}, "notes_on_the_results": {"notes": ["The remaining notes are on the crystal's structure and ground state.", "At its size, the gap in r²SCAN+rVV10 is typically 20 to 40% too narrow, by our tests, and can be under half the real one."]}, "run_times": {"this_property": ["r²SCAN+rVV10 single point with band energies, 6 runs (13 atoms, 48 k-points): from 16 s (bands at 37 k-points) to 60 s (bands at 320 k-points) on 16 vCPUs, summing to 3.1 min.", "BoltzTraP2, band interpolation and Boltzmann transport (13 atoms, 7 bands, 781 irreducible k-points): 28 s on 4 vCPUs (AMD EPYC).", "Together these used 51 vCPU-minutes."]}}